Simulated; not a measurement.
{"formula": "La4Au2O", "space_group": "Cmce", "property": "relaxed structure and formation energy", "method": {"name": "r²SCAN", "program": "our DFT code", "known_error": "On alloys and other crystals with few anions or none in our tests, it missed measured formation enthalpies by 0.05 eV per atom and volumes by 1.5% on average. Its competing phases and elements may have used any of our builds. Put on one zero, their energies agreed within 0.13 meV per atom in nine of ten, but about one magnetic run in fifty ended in another state."}, "notes": ["A learned potential took the relaxation's first steps, and DFT finished it. No distortion of lower symmetry was looked for, except any that an order of spins or orbitals brings, so the crystal may be unstable against one.", "The values with spin–orbit coupling rest on a further run, with no atom moved. All the others leave it out. In our tests on six compounds, our DFT code and VASP differed by 0.01 eV per atom on average in the coupling's effect on the formation energy.", "The hull is built from a list of measured and predicted phases of these elements, in the same method. Most of those were relaxed by a learned potential and then loosely by DFT, which in a few left the potential's cell as it was.", "In our tests the cohesive energies of 22 transition metals missed by 0.4 eV per atom on average, and a compound carries its elements' errors in proportion.", "The states at the Fermi level are averaged over about 0.1 eV.", "A label such as La1 counts that element's sites, in the structure's order.", "The formation energy is relative to double hcp La, fcc Au and O₂ molecules.", "Our list of phases has no other structure of this formula, so none was compared."], "structure": {"cell": {"a": 7.085, "b": 15.109, "c": 7.124}, "sites": [["La", "8e", 0.25, 0.0167, 0.25], ["La", "8f", 0, 0.1824, 0.9504], ["Au", "8f", 0, 0.1268, 0.5236], ["O", "4a", 0, 0, 0]], "relaxed_in": "r²SCAN", "before_relaxation": {"source": "a calculated one from the Alexandria database", "space_group": "Cmce", "cell": {"a": 7.043, "b": 15.301, "c": 7.131}, "sites": [["La", "8e", 0.25, 0.0145, 0.25], ["La", "8f", 0, 0.1812, 0.9555], ["Au", "8f", 0, 0.1285, 0.5237], ["O", "4a", 0, 0, 0]]}}, "values": {"formation_energy_eV_per_atom": -1.372, "energy_above_hull_meV_per_atom": 38, "cohesive_energy_eV_per_atom": 5.0, "band_gap_eV": 0.0, "states_at_fermi_level_per_eV_per_atom": 0.86, "unenhanced_sommerfeld_coefficient_mJ_per_K2_per_mol_of_atoms": 2.03, "density_g_per_cm3": 8.41, "volume_Å3_per_atom": 27.24, "magnetic_order": "none", "formation_energy_with_spin_orbit_eV_per_atom": -1.393, "band_gap_with_spin_orbit_eV": 0.0, "states_at_fermi_level_with_spin_orbit_per_eV_per_atom": 0.9, "dimensions_of_bonding": 3, "is_polar": false, "nearest_neighbours_Å": {"La–O": 2.52, "La–Au": 2.93}, "neighbours": {"La1": "2 O at 2.52 Å (169° apart), 4 Au (2 at 3.12 and 2 at 3.23 Å) and 8 La at 3.54 to 3.77 Å", "La2": "1 O at 2.78 Å, 4 Au (1 at 2.93, 1 at 3.15 and 2 at 3.65 Å) and 4 La (2 at 3.74 and 2 at 3.77 Å)", "Au": "8 La (6 at 2.93 to 3.23 and 2 at 3.65 Å)", "O": "6 La (4 at 2.52 and 2 at 2.78 Å) [OLa₆ octahedron, uneven bonds]"}, "shortest_distances_of_other_pairs_Å": {"Au–Au": 3.85}, "lowest_mixture_of_other_formulas": [{"formula": "La2Au", "space_group": "Pnma", "share_of_atoms": 0.571, "formation_energy_eV_per_atom": -0.632, "structure_is_from": "the Materials Project"}, {"formula": "La2O3", "space_group": "P-3m1", "share_of_atoms": 0.238, "formation_energy_eV_per_atom": -3.683, "structure_is_from": "the Materials Project"}, {"formula": "LaAu", "space_group": "Cmcm", "share_of_atoms": 0.191, "formation_energy_eV_per_atom": -0.9, "structure_is_from": "the Materials Project"}], "energy_above_that_mixture_meV_per_atom": 38}, "notes_on_the_results": {"notes": ["The relaxed crystal is itself among the listed phases, one from Alexandria.", "No lower state came from starting with parallel or opposed spins."]}, "run_times": {"relaxation_and_ground_state": ["The learned potential PET-MAD, first guess at the structure, which DFT may not use (14 atoms): 10 s on 4 vCPUs (Intel Xeon).", "Our DFT code, r²SCAN single point, 16 runs: from 22 s (14 atoms, 90 k-points, spin-polarised, light settings) to 11 min (28 atoms, 48 k-points, spin-polarised, light settings) on 4 vCPUs, summing to 31 min.", "Our DFT code, r²SCAN single point (14 atoms, 90 k-points, spin-polarised, light settings): 17 s on 16 vCPUs (Intel Xeon).", "Our DFT code, r²SCAN relaxation (14 atoms, 120 k-points, 5 steps): 1.9 min on 4 vCPUs (AMD EPYC 7R13).", "Our DFT code, r²SCAN single point with band energies (14 atoms, 144 k-points, bands at 127 k-points): 29 s on 16 vCPUs (Intel Xeon 6975P-C).", "Our DFT code, r²SCAN single point with density of states (14 atoms, 48 k-points, 384-point k-mesh for the density of states): 45 s on 4 vCPUs (Intel Xeon Platinum 8488C).", "Our DFT code, r²SCAN+SOC single point with density of states (14 atoms, 48 k-points, 384-point k-mesh for the density of states): 7.2 min on 4 vCPUs (Intel Xeon Platinum 8175M).", "Together these used 2.9 vCPU-hours."]}}